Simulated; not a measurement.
{"formula": "Cs2RbNpBr6", "space_group": "P2_1/c", "property": "relaxed structure and formation energy", "method": {"name": "r²SCAN+rVV10", "program": "dft", "known_error": "On compounds of Pa to Cm in our tests, with or without rVV10, it missed over 50 measured formation enthalpies by 0.07 to 0.08 eV per atom and 147 volumes by 2.2% on average."}, "notes": ["A learned potential took the relaxation's first steps, and DFT finished it. No distortion of lower symmetry was looked for, except any that an order of spins or orbitals brings, so the crystal may be unstable against one.", "The values with spin–orbit coupling rest on a further run, with no atom moved and the spins started along c. All the others leave it out. With Pa to Cm we haven't tested the coupling's effect on the formation energy against measurement, and it can differ much between functionals and between programs.", "The hull is built from a list of measured and predicted phases of these elements, in the same method. Most of those were relaxed by a learned potential and then loosely by DFT, which in a few left the potential's cell as it was.", "In our tests the cohesive energies of Th to Cm missed by up to 1 eV per atom.", "A label such as Br1 counts that element's sites, in the structure's order.", "The formation energy is relative to bcc Cs, bcc Rb, α-Np and solid Br₂.", "Our list of phases has no other structure of this formula, so none was compared.", "A partly filled 5f shell has several states in r²SCAN, and a calculation can end in one that is up to 0.1 eV per atom above the lowest, with another gap and another ranking of the magnetic orders.", "The moments on neptunium are the spins alone, without the orbital moment, which opposes the spin and is usually as large or larger. The real moments on neptunium, and their order, may be quite different, or they may vanish.", "Neptunium has no stable isotope, so this crystal is radioactive.", "With spin–orbit coupling a gap in r²SCAN+rVV10 is usually too narrow, so it needn't be nearer the real one than the gap without.", "r²SCAN+rVV10 can choose the wrong magnetic order, or give one to a crystal that really has none."], "caution": "Some of these results are doubtful; see the notes after them.", "structure": {"cell": {"a": 7.87, "b": 8.885, "c": 14.375, "beta": 124.17}, "sites": [["Cs", "4e", 0.2897, 0.0838, 0.7534], ["Rb", "2a", 0, 0, 0], ["Np", "2d", 0.5, 0, 0.5], ["Br", "4e", 0.1694, 0.0312, 0.2663], ["Br", "4e", 0.2396, 0.6695, 0.0451], ["Br", "4e", 0.3881, 0.2145, 0.0489]], "relaxed_in": "r²SCAN+rVV10", "before_relaxation": {"source": "a calculated one from the Alexandria database", "space_group": "P2_1/c", "cell": {"a": 8.394, "b": 8.887, "c": 14.689, "beta": 124.76}, "sites": [["Cs", "4e", 0.2742, 0.0674, 0.7513], ["Rb", "2a", 0, 0, 0], ["Np", "2d", 0.5, 0, 0.5], ["Br", "4e", 0.1706, 0.037, 0.272], ["Br", "4e", 0.2738, 0.6834, 0.0507], ["Br", "4e", 0.3808, 0.2263, 0.0548]]}}, "values": {"formation_energy_eV_per_atom": -2.01, "energy_above_hull_meV_per_atom": 28, "cohesive_energy_eV_per_atom": 3.63, "band_gap_eV": 1.92, "gap_is_direct": false, "least_direct_gap_eV": 1.94, "density_g_per_cm3": 4.26, "volume_Å3_per_atom": 41.58, "magnetic_order": "ferromagnetic", "kind_of_order_is_decided_in_this_method": false, "net_moment_μB_per_formula_unit": 4.0, "formation_energy_with_spin_orbit_eV_per_atom": -1.984, "band_gap_with_spin_orbit_eV": 1.79, "dimensions_of_bonding": 3, "is_polar": false, "nearest_neighbours_Å": {"Np–Br": 2.88, "Rb–Br": 3.28, "Cs–Br": 3.58}, "neighbours": {"Cs": "8 Br at 3.58 to 4.04 Å [1 more Br at 4.54 Å]", "Rb": "6 Br (2 at 3.28, 2 at 3.32 and 2 at 3.35 Å) [RbBr₆ octahedron, angles 84 to 96°]", "Np": "6 Br (2 at 2.88, 2 at 2.89 and 2 at 2.90 Å) [NpBr₆ octahedron]", "Br1": "1 Np at 2.88 Å, 1 Rb at 3.28 Å and 2 Cs at 3.58 and 3.61 Å", "Br2": "1 Np at 2.89 Å, 1 Rb at 3.35 Å and 3 Cs (1 at 3.59, 1 at 3.86 and 1 at 4.03 Å)", "Br3": "1 Np at 2.90 Å, 1 Rb at 3.32 Å and 3 Cs (1 at 3.67, 1 at 3.87 and 1 at 4.04 Å)"}, "lowest_mixture_of_other_formulas": [{"formula": "Cs2NpBr5", "space_group": "Pnma", "share_of_atoms": 0.4, "formation_energy_eV_per_atom": -2.046, "structure_is_by_analogy": true}, {"formula": "Rb2NpBr5", "space_group": "Pnma", "share_of_atoms": 0.4, "formation_energy_eV_per_atom": -2.021, "structure_is_by_analogy": true}, {"formula": "CsBr", "space_group": "Pm-3m", "share_of_atoms": 0.2, "formation_energy_eV_per_atom": -2.06, "structure_is_from": "the Materials Project"}], "energy_above_that_mixture_meV_per_atom": 28}, "notes_on_the_results": {"notes": ["The magnetic order is undecided, since the lowest states are too close to rank with confidence. The spins lie 7.9 Å or more apart and hardly couple, so they would be paramagnetic at all but the lowest temperatures.", "The band gap is indirect, from Γ to the zone-boundary point k = (0.5, 0, −1). Both edges of the gap belong to the majority spin. The least direct gap within one spin lies at Γ. r²SCAN puts the filled 5f levels of neptunium too high and the empty ones too low, so the real gap may be much wider than r²SCAN's, as it was by 1.5 to 2 eV in our tests of three dioxides. Here k is in the reciprocal axes of the conventional cell."]}, "run_times": {"relaxation_and_ground_state": ["The learned potential PET-OMat, first guess at the structure, which DFT may not use (20 atoms): 9 s on 4 vCPUs (AMD EPYC).", "r²SCAN+rVV10 single point, 9 runs (spin-polarised): from 34 s (20 atoms, 12 k-points, light settings) to 2.1 min (40 atoms, 6 k-points, light settings) on 16 vCPUs (Intel Xeon), summing to 11 min.", "r²SCAN+rVV10 relaxation, 6 runs (spin-polarised): from 4.0 min (20 atoms, 12 k-points, 2 steps) to 16 min (20 atoms, 12 k-points, 16 steps) on 16 vCPUs (Intel Xeon), summing to 62 min.", "r²SCAN+rVV10 single point with band energies, 3 runs (20 atoms, spin-polarised): from 2.0 min (8 k-points, bands at 15 k-points) to 6.5 min (64 k-points, bands at 31 k-points) on 16 vCPUs (Intel Xeon), summing to 12 min.", "r²SCAN+rVV10+SOC single point with band energies, 2 runs (20 atoms, 8 k-points): 25 min (bands at 15 k-points) and 82 min (with a search for the band edges over many further k-points) on 16 vCPUs (Intel Xeon).", "Together these used 51 vCPU-hours."]}}